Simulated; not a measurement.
{"formula": "CsCu5S3", "space_group": "Pmma", "property": "orbital make-up of the electronic states", "method": {"name": "r²SCAN, with Löwdin's projections of the states", "program": "our DFT code", "known_error": "In our tests on 61 crystals, our DFT code and VASP agreed within 0.05 eV on a centre and 1 point on a share nine times in ten, but another choice of orbitals often changes a share by 10 to 60% of itself, and typically moves a centre by 0.1 eV, or by 0.3 for an early metal's d and 0.7 for a metal's p."}, "notes": ["Our DFT code projects the states on free atoms' orbitals, made orthogonal by Löwdin's method, and our own script averages over energy, so counts and shares are approximate.", "A shell's centre is the mean energy of the middle 80% of its filled states, over all its element's atoms, and its marks are the means around their 10% and 90% points. Its count includes its share of the bonds, so a formally empty shell has one too.", "Energies are from the valence-band top, and states are counted down to −12 eV, or −17 for Cs 5p and S 3p. A shell may have gaps between its marks, so its centre is a mean and needn't be a level. Weight in a distant band can pull a mark far out, and the centre too.", "The shares of the highest filled and the lowest empty state are means over any states that are degenerate with them. Those within 0.3 eV can differ, since a flatter band nearby can outweigh that state.", "The empty d shell of Cs isn't projected on, so the other atoms' shares take in part of that weight.", "These states are calculated without spin–orbit coupling, which would split Cs 5p.", "The remaining notes are on the crystal's structure and ground state.", "r²SCAN puts Cu's and Ag's filled d levels too high, so such a compound's gap is typically 0.6 to 1.1 eV too narrow, and can close."], "caution": "Some of these results are doubtful; see the notes after them.", "structure": {"cell": {"a": 9.584, "b": 3.884, "c": 9.055}, "sites": [["Cs", "2e", 0.25, 0, 0.0566], ["Cu", "2f", 0.25, 0.5, 0.7124], ["Cu", "4i", 0.0807, 0, 0.6344], ["Cu", "4j", 0.1126, 0.5, 0.4241], ["S", "2e", 0.25, 0, 0.4535], ["S", "4j", 0.0294, 0.5, 0.7752]], "relaxed_in": "r²SCAN", "starting_structure": "a measured one from the Crystallography Open Database"}, "values": {"filled_shells": {"Cs 5p": {"electrons_per_atom": 6.0, "centre_eV": -9.48, "lower_mark_eV": -10.0, "upper_mark_eV": -9.0}, "Cu 3d": {"electrons_per_atom": 9.8, "centre_eV": -2.8, "lower_mark_eV": -4.5, "upper_mark_eV": -1.5}, "S 3p": {"electrons_per_atom": 5.0, "centre_eV": -4.32, "lower_mark_eV": -6.7, "upper_mark_eV": -1.0}}, "shares_within_0.3_eV_of_the_valence_band_top_percent": {"S 3p": 50, "Cu 3d": 46, "the rest": 4}, "shares_within_0.3_eV_of_the_conduction_band_bottom_percent": {"S 3p": 27, "Cu 3d": 18, "the rest": 55}, "shares_of_the_highest_filled_state_percent": {"S 3p": 53, "Cu 3d": 46, "the rest": 2}, "shares_of_the_lowest_empty_state_percent": {"S 3p": 25, "Cu 3d": 21, "the rest": 54}}, "ground_state": {"method": "r²SCAN", "program": "our DFT code", "energy_above_hull_meV_per_atom": 11, "magnetic_order": "none"}, "notes_on_the_results": {"notes": ["The highest energy at which Cs 5p holds most of the states is −8.94 eV, and the next band begins 1.20 eV above that.", "The rest of the states lies in shells that aren't named, such as most elements' outer s, or in no orbital, as between the atoms. At the conduction-band bottom it is so large that the named shells are a poor description. Most metals' empty p shells aren't projected on, so their neighbours' counts and shares take in part of that weight.", "The remaining notes are on the crystal's structure and ground state.", "An estimate puts this formula's other structure higher. It rests on a stored DFT result in our DFT code's r²SCAN+rVV10, shifted by a fit to the scale of our DFT code's r²SCAN. Only the shift depends on a structure that a learned potential relaxed."]}, "run_times": {"this_property": ["Our DFT code, r²SCAN single point with density of states (18 atoms, 96 k-points, 504-point k-mesh for the density of states): 42 s on 16 vCPUs (AMD EPYC)."]}}